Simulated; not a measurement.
{"formula": "BaLaPd2In4", "space_group": "Amm2", "property": "orbital make-up of the electronic states", "method": {"name": "r²SCAN, with Löwdin's projections of the states", "program": "our DFT code", "known_error": "In our tests on 61 crystals, our DFT code and VASP agreed within 0.05 eV on a centre and 1 point on a share nine times in ten, but another choice of orbitals often changes a share by 10 to 60% of itself, and typically moves a centre by 0.1 eV, or by 0.3 for an early metal's d and 0.7 for a metal's p."}, "notes": ["Our DFT code projects the states on free atoms' orbitals, made orthogonal by Löwdin's method, and our own script averages over energy, so counts and shares are approximate.", "A shell's centre is the mean energy of the middle 80% of its filled states, over all its element's atoms, and its marks are the means around their 10% and 90% points. Its count includes its share of the bonds, so a formally empty shell has one too.", "Energies are from the Fermi level, and states are counted down to −12 eV, or −17 for Ba 5p, La 5d, In 5s and In 5p. A shell may have gaps between its marks, so its centre is a mean and needn't be a level. Weight in a distant band can pull a mark far out, and the centre too.", "Densities of states are of both spins, and are converged to about 5%, except beside narrow peaks and in dips. Those at the Fermi level are averaged over about 0.1 eV, so beside a steep edge they take in its tail.", "The rest of the states lies in shells that aren't named, such as most elements' outer s, or in no orbital, as between the atoms. Most metals' empty p shells aren't projected on, so their neighbours' counts and shares take in part of that weight.", "The empty d shell of Ba is projected on for the shares, and not for the counts.", "The d shells of Ba and La are wide enough to take in part of the neighbours' states, so their weight in the filled states and at the Fermi level can be too high.", "The f shell of La is empty in the free atom, so its count is mixed in from other states, and its weight in the filled states and at the Fermi level depends much on the projection.", "These states are calculated without spin–orbit coupling, which would split Ba 5p and In 5p."], "values": {"filled_shells": {"Ba 5p": {"electrons_per_atom": 5.9, "centre_eV": -13.81, "lower_mark_eV": -14.0, "upper_mark_eV": -12.7}, "La 5d": {"electrons_per_atom": 2.0, "centre_eV": -2.39, "lower_mark_eV": -6.2, "upper_mark_eV": -0.3}, "La 4f": {"electrons_per_atom": 0.2, "centre_eV": -1.63, "lower_mark_eV": -4.1, "upper_mark_eV": -0.2}, "Pd 4d": {"electrons_per_atom": 9.3, "centre_eV": -3.28, "lower_mark_eV": -4.3, "upper_mark_eV": -2.3}, "In 5s": {"electrons_per_atom": 1.2, "centre_eV": -5.68, "lower_mark_eV": -7.7, "upper_mark_eV": -1.7}, "In 5p": {"electrons_per_atom": 2.2, "centre_eV": -2.58, "lower_mark_eV": -6.5, "upper_mark_eV": -0.5}}, "states_at_the_fermi_level_per_eV_per_atom": 0.55, "mean_states_per_eV_per_atom_in_ranges_from_the_fermi_level": {"−1.5 to 0 eV": 0.47, "−0.3 to 0 eV": 0.46, "0 to 0.3 eV": 0.63, "0 to 1.5 eV": 0.67}, "shares_at_the_fermi_level_percent": {"In 5p": 42, "La 5d": 23, "Ba 5d": 10, "In 5s": 7, "Pd 4d": 7, "La 4f": 2, "the rest": 8}, "states_at_the_fermi_level_per_eV_per_atom_of_its_element": {"Ba 5d": 0.45, "La 5d": 1.03, "La 4f": 0.093, "Pd 4d": 0.14, "In 5s": 0.081, "In 5p": 0.47}}, "structure": {"cell": {"a": 7.923, "b": 4.61, "c": 11.063}, "sites": [["Ba", "2a", 0, 0, 0], ["La", "2b", 0.5, 0, 0.124], ["Pd", "2a", 0, 0, 0.2767], ["Pd", "2b", 0.5, 0, 0.8474], ["In", "4c", 0.2026, 0, 0.7146], ["In", "4c", 0.309, 0, 0.4084]], "relaxed_in": "r²SCAN", "starting_structure": "a calculated one from the Open Quantum Materials Database"}, "ground_state": {"method": "r²SCAN", "program": "our DFT code", "energy_above_hull_meV_per_atom": 46, "magnetic_order": "none"}, "notes_on_the_results": {"notes": ["Within 1.5 eV of the Fermi level the density of states, per eV and atom and averaged over about 0.1 eV, is highest (1.33) at the upper end of that range. Within 1.5 eV of the Fermi level it is lowest (0.36) at +0.60 eV."]}, "run_times": {"this_property": ["Our DFT code, r²SCAN single point with density of states, 2 runs (8 atoms, 320 k-points, 2,304-point k-mesh for the density of states): 53 to 65 s each on 16 vCPUs (AMD EPYC).", "Of these, the runs added for the analysis of the shells (methods run: r²SCAN) used 17 vCPU-minutes.", "Of these, the runs added for the analysis of the Fermi level (methods run: r²SCAN) used 14 vCPU-minutes.", "A calculation may also rest on runs that weren't added for it."]}}